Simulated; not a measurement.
{"formula": "Co2SiO4", "space_group": "Fd-3m", "property": "band gap and magnetic moments under pressure", "method": {"name": "r²SCAN+U (U = 2.3 eV on Co), from cells of slightly less and more volume with the shape and atoms relaxed, at 0 K", "program": "dft", "known_error": "In our tests of r²SCAN on nine mostly stiff crystals without moments, the gap's dE/d ln V was on average 1.0 eV from the measured one and its dE/dP 7 meV per GPa, though a soft crystal's error per GPa can be many times that, and those tests say nothing of a magnet's slopes."}, "notes": ["The remaining notes are on the crystal's structure and ground state.", "In our tests on oxides, the gap in r²SCAN with a U missed measured ones by 0.5 eV on average, and was about as often too wide as too narrow.", "r²SCAN+U can choose the wrong magnetic order, or give one to a crystal that really has none."], "caution": "The crystal's structure or ground state is in some doubt; see the notes after the results.", "values": {"gap_slope_with_pressure_meV_per_GPa": -10.4, "gap_slope_with_log_volume_eV": 2.21, "least_direct_gap_slope_with_log_volume_eV": 2.21, "log_moment_slope_with_log_volume": 0.0, "hydrostatic_bulk_modulus_GPa": 212}, "measured": ["Measured: bulk modulus 206 GPa (γ, spinel, powder, isothermal, assumed K' = 4.0, hydrostatic X-ray compression)."], "structure": {"origin_choice": 2, "cell": {"a": 8.152}, "sites": [["Co", "16c", 0, 0, 0], ["Si", "8b", 0.375, 0.375, 0.375], ["O", "32e", 0.2578, 0.2578, 0.2578]], "relaxed_in": "r²SCAN+U (U = 2.3 eV on Co)", "starting_structure": "a calculated one from the Materials Project"}, "ground_state": {"method": "r²SCAN+U", "program": "dft", "energy_above_hull_meV_per_atom": 25, "band_gap_eV": 2.61, "magnetic_order": "ferromagnetic", "kind_of_order_is_decided_in_this_method": false}, "notes_on_the_results": {"notes": ["With 2% less and more volume (steps of 0.02 in ln V), and the shape and atoms relaxed, in the same magnetic order, the pressure changes by +4.42 and −4.04 GPa, which is a bulk modulus of 212 GPa.", "The r²SCAN+U gap changes by −45 meV when squeezed and by +43 meV when stretched, so dE/d ln V is 2.21 eV and dE/dP is −10.4 meV per GPa.", "The gap stays direct, so the least direct gap has nearly the same slope.", "The integral of the spin density's size, which is 0.87 μB per atom, changes by 0.00% when squeezed and by 0.00% when stretched, so d ln m/d ln V is 0.00. The net moment doesn't change.", "The remaining notes are on the crystal's structure and ground state.", "The crystal lies 25 meV per atom above another structure of this formula, one from the Materials Project in space group Pnma.", "The magnetic order is undecided, since the lowest states are too close to rank with confidence.", "The gap depends on the order: in r²SCAN+U and on the same k-points, another state, with opposed spins and no net moment, has a gap that is 0.07 eV wider."]}, "run_times": {"this_property": ["r²SCAN+U relaxation in a fixed cell, 7 runs (14 atoms, 300 k-points, spin-polarised): from 19 s (1 step) to 54 s (4 steps) on 16 vCPUs (AMD EPYC), summing to 4.4 min.", "r²SCAN+U single point with band energies, 3 runs (14 atoms, 300 k-points, bands at 73 k-points, spin-polarised): 17 to 25 s each on 16 vCPUs (AMD EPYC), summing to 61 s.", "Together these used 87 vCPU-minutes."]}}